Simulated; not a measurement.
{"title": "A matched pair for the selective deposition of Mo: MoO₂Cl₂, with aniline as the inhibitor, on W₂N(001) and on HfO₂", "precursor": "MoO₂Cl₂ [dichlorodioxomolybdenum]", "inhibitor": "aniline", "co-reactant": "H₂ [hydrogen]", "series": ["Selective deposition: MoO₂Cl₂ [dichlorodioxomolybdenum], after aniline, on two surfaces. The first is each member in turn, and the second is amorphous HfO₂ with 6.7 OH per nm²"], "method": "Plane-wave PAW DFT, on periodic slabs. Learned potentials quenched any glass and proposed the poses and paths, and r²SCAN+rVV10 refined the lowest, so it gives the structures, bond lengths and charges. The other functionals' energies are single points on those structures, with hybrids only where the slab has a gap. A lower pose or path may exist, and only a few sorts of first reaction were searched. On a layer those were up to three sorts at what is left of the surface, and one attack on the inhibitor.", "known_errors": "Such calculations failed our test of whether they predict a measured selectivity. A kinetic rule, which we fixed beforehand, turned their energies into a call of growth on one surface, on the other, or with no selectivity. It was right for 22 of 50 published cases (44%), where always saying “no selectivity” is right for 25. Of the 25 selective cases it got 6 and had 3 backwards, and it called 9 of the other 25 selective. Where all the functionals agreed it was right for 19 of 38. On 24 further cases it got 11, as does that same guess. This tests the slabs, the energies and that rule together, and says nothing of any one energy's accuracy. The simpler comparisons of rates that are given here weren't tested themselves, and neither they nor the methods' agreement should be read as a forecast of whether or where a film grows. Each surface is one small, ideal patch, which is taken to stay as it is. A rate is that of the most reactive site that was found, however scarce, so a face with few such sites can seem as reactive as one with many. Steps, grain boundaries, dirt, later reactions, the precursor's decomposition in the gas and the growth of nuclei are left out, so a ratio of first steps' rates isn't a film's selectivity. This method's transition states missed our check against measurements: r²SCAN+rVV10 put 18 of 19, mostly of small molecules on silicon and metals, lower against the gas than experiments do, and was off by 0.38 eV on average (76% of their mean size, or 3.7 decades in a rate at 250 °C), and rev-vdW-DF2 by 0.30 eV (59%). A second check judged r²SCAN+rVV10's mean errors by pass marks that we fixed beforehand. Its measurements are mostly of small molecules, and its desorptions mostly of weakly bound ones, near 200 K. The 55 free-energy barriers to desorption from metals were 22% off, mostly too high, which passes, but is no better than guessing one value for all (rev-vdW-DF2 was 30% off, mostly too low, and misses). Without Au and Ag r²SCAN+rVV10's error is 32%, which would miss. The 31 on bare oxides and graphite were 18% off, which passes (rev-vdW-DF2 was 29% off, and misses). The 20 prefactors of desorption were 1.5 decades off, mostly too high, which only just passes, but is no better than guessing one value for all. The 16 free-energy barriers to a first reaction on metals were 26% off, mostly too low, which misses (rev-vdW-DF2 was 26% off, mostly too low, and misses). The 14 free-energy barriers to a layer's decomposition on metals were 51% off, mostly too high, which misses, and is no better than guessing one value for all (rev-vdW-DF2 was 50% off, and misses). The worst was four times too high, in a perfect layer that left its fragments no free site, and 3 more layers gave no value. The 10 chances that a precursor reacts at a collision were 4.2 decades off, too high in 8, which misses, and is no better than guessing one value for all (rev-vdW-DF2 was 4.0 decades off, too high in 8, and misses). About half of those references are our estimates from the dose that saturates a face, whereas the calculation is for its best site. The 12 chances that H₂ or CH₄ reacts at a collision with a metal were 1.6 decades off, too high in 12, which passes (rev-vdW-DF2 was 1.0 decades off, too high in 10, and passes). The 43 full layers' densities were 27% off, which misses. On metals the outcome was right for 42 of 43 molecules that react on heating, and 18 of 27 that leave whole, which misses. Another 5 of its slowest cases hadn't ended. No rate was checked for a precursor of Mo, Ru or Hf, on a native oxide, or for any precursor on a layer. The W₂N(001) slab isn't in its lowest form. The values here count from the slab as it was prepared, unless they say otherwise.", "definitions": "Energies are electronic ones, in eV, with no zero-point term. A binding energy, a top and a reaction energy count from the surface and the molecule apart, and are negative where they lie lower. A reaction's top is its highest saddle, or what stands in for one, and its products may lie higher still. Its barrier is that top above the whole molecule's bound state, as it's given. No barrier was searched between that state and the gas or a path's start, so the desorption barrier is taken as the binding's size. A reaction's values are those of the site where its path was followed, and its product may lie lower at another. A table of the fastest reaction's rates takes each method's own fastest at each temperature. But on a layer each reaction's way in from the gas was followed too, and gives the top where it's the harder step. A layer's loss counts from the intact layer, with any co-reactant apart. It's that of one of the better-held molecules, so a weaker one may go sooner, and the last ones later. A method that has no value for it is given r²SCAN+rVV10's in the fates. Those and the uptakes are a freshly dosed layer's, before any co-reactant. A star marks what is bound to the surface, and ·H a molecule or ligand that has taken up a hydrogen.", "rates": {"about": "Rates are by transition-state theory, from each named method's energies on r²SCAN+rVV10's structures, with a value for each temperature. The spread is the range of the methods' logarithms. rev-vdW-DF2 and optB88-vdW are close kin, so their agreement shows little. Gases are ideal, with their translation, rigid rotation, symmetry number and spin. Calculated vibrations are r²SCAN+rVV10's harmonic ones, of the whole molecule and of the surface's light atoms that it engages. A small imaginary one counts as real, and any under 50 cm⁻¹ is raised to that. Vibrations from the clean face are r²SCAN+rVV10's harmonic ones for the same sort of state without the inhibitor, so they leave out any entropy that crowding takes. Estimated vibrations come from a rule of ours, which turns a gas's rigid motions into soft vibrations and is fitted to calculated ones, so their prefactors are only typical ones. On 919 calculated states, most of them outside that fit, it misses the free energy's thermal part by 12% on average (about 13-fold in a rate at 280 °C), and by far more with bulky ligands, so it's shifted to match a like calculated state where there is one. Every site is taken to cover 0.2 nm², to match the calculated one, to ignore its neighbours and to trap each molecule that strikes it while it's empty. Desorption follows from that by detailed balance. “At once” marks a constant over kT/h, about 10¹³ s⁻¹, where this theory fails and no spread is given. A reaction's rate is how fast an unreacted site is converted for good, if that were its only reaction. A product can fall back until its by-product leaves, or until a further step uses it up, which is assumed to take a second. Only the time that a site spends unreacted is counted, so a rate can exceed that step's. A layer's group that leaves as a molecule counts as lost only once it's in the gas. An H atom that splits off an arriving molecule on a metal is assumed not to return. The rate includes the wait for a molecule, so it can't exceed the collisions, and methods that all reach that limit may still differ on the barrier. Tunnelling, other conformers and a weakly bound molecule's free gliding are left out, so the spread isn't the whole error. These are single steps on an ideal face, and not rates of growth.", "celsius": [250, 400, 550], "pressures_Pa": {"precursor": 10, "inhibitor": 100, "co-reactant": 100}}, "surfaces": {"W₂N(001)": {"is": "bare tetragonal W₂N(001), of the β-Mo₂N type", "note": "This ordered crystal is a model of the cubic phase, whose N atoms are disordered.", "work_function_eV": {"r²SCAN+rVV10": 3.89}}, "HfO₂": {"is": "amorphous HfO₂ with 6.7 OH per nm²", "note": "This is one patch of 1.2 nm² of one glass, whose sites differ from each other and from other patches'.", "slab's_band_edges_from_the_vacuum_eV": {"r²SCAN+rVV10": {"highest_filled": -5.69, "lowest_empty": -1.4}, "HSE06-D3(BJ)": {"highest_filled": -6.39, "lowest_empty": -1.07}}}}, "precursor_on_the_clean_surfaces": {"W₂N(001)": {"cell": "1.46 nm², 96 atoms before the gas, 3×3 k-points and 540 eV", "whole_molecule": {"held_by": "2 bonds between its O and the face's W and 2 bonds between its Cl and the face's W", "shortest_distances_Å": {"its O to the face's W": 1.94, "its Cl to the face's W": 2.45}, "its_most_stretched_bond": "Mo–Cl, by 12%", "bader_charge_of_the_bound_molecule_e": -1.81, "binding_energy_eV": {"r²SCAN+rVV10": -6.95, "rev-vdW-DF2": -6.04, "optB88-vdW": -6.03, "spread": "0.92 eV (13%)"}, "vibrations": "calculated", "desorption": {"log10_prefactor_per_second_at_400_C": 19.2, "log10_rate_constant_per_second": {"r²SCAN+rVV10": [-46.5, -31.9, -22.6], "rev-vdW-DF2": [-37.8, -25.1, -17.0], "optB88-vdW": [-37.7, -25.0, -17.0], "spread": [8.8, 6.9, 5.6]}}}, "fastest_reaction_by_r²SCAN+rVV10_at_400_C": {"equation": "MoO₂Cl₂ → MoO₂Cl* + Cl*", "doubts": ["Some of these results are doubtful; see the notes after them."], "sort": "scission of its Mo–Cl bond", "lengths_at_its_top_Å": {"Mo–Cl, parting": 3.32}, "bader_charge_of_the_gas's_atoms_at_its_end_e": -1.92, "reaction_energy_eV": {"r²SCAN+rVV10": -6.52, "rev-vdW-DF2": -5.62, "optB88-vdW": -5.62, "spread": "0.90 eV (14%)"}, "vibrations": "calculated", "log10_prefactor_per_second_at_400_C": 13.0, "notes_on_the_results": {"doubts": ["By r²SCAN+rVV10 at 400 °C its product mostly falls back, so its rate rests on the assumed further step, and would be higher if that is quicker, as when its parts move apart on the metal or one of them desorbs.", "Another proposed path, which might be lower, came to nothing in DFT.", "Its product is only a shoulder just past the saddle, and no settled form of it was found."]}}}, "HfO₂": {"cell": "1.19 nm², 105 atoms before the gas, 1×1 k-points and 540 eV", "doubts": ["Some of these results are doubtful; see the notes after them."], "whole_molecule": {"held_by": "2 bonds between its Mo and the face's O, 1 bond between its O and the face's Hf, 1 hydrogen bond between its Cl and the face's H and 1 hydrogen bond between its O and the face's H", "shortest_distances_Å": {"its Mo to the face's O": 2.07, "its O to the face's Hf": 2.21, "its Cl to the face's H": 2.14}, "its_most_stretched_bond": "Mo–Cl, by 9%", "bader_charge_of_the_bound_molecule_e": -0.22, "binding_energy_eV": {"r²SCAN+rVV10": -1.92, "rev-vdW-DF2": -1.5, "optB88-vdW": -1.7, "HSE06-D3(BJ)": -1.88, "ωB97M-V": -1.86, "spread": "0.42 eV (22%)"}, "vibrations": "calculated", "desorption": {"log10_prefactor_per_second_at_400_C": 18.1, "log10_rate_constant_per_second": {"r²SCAN+rVV10": [0.8, 4.7, 7.1], "rev-vdW-DF2": [4.8, 7.8, 9.7], "optB88-vdW": [3.0, 6.4, 8.5], "HSE06-D3(BJ)": [5.0, 7.4], "ωB97M-V": [1.4, 5.1, 7.5]}}}, "fastest_reaction_by_r²SCAN+rVV10_at_400_C": {"equation": "O–H* + MoO₂Cl₂ → O–MoO₂Cl* + HCl", "doubts": ["Some of these results are doubtful; see the notes after them."], "sort": "exchange of its Cl with the face's O–H", "lengths_at_its_top_Å": {"O–H, parting": 1.37, "H–Cl, forming": 1.44, "Mo–O, forming": 1.89}, "reaction_energy_with_the_by_product_in_the_gas_eV": {"r²SCAN+rVV10": -1.02, "rev-vdW-DF2": -0.77, "optB88-vdW": -0.89, "HSE06-D3(BJ)": -1.1, "ωB97M-V": -1.01, "spread": "0.33 eV (32%)"}, "the_same_with_the_product_settled_to_a_lower_form_which_the_rates_do_not_use_eV": {"r²SCAN+rVV10": -1.22, "rev-vdW-DF2": -0.93, "optB88-vdW": -1.05, "HSE06-D3(BJ)": -1.31, "ωB97M-V": -1.21, "spread": "0.38 eV (31%)"}, "desorption_barrier_of_the_by_product_eV": {"r²SCAN+rVV10": 0.36, "rev-vdW-DF2": 0.33, "optB88-vdW": 0.36, "HSE06-D3(BJ)": 0.38, "ωB97M-V": 0.28, "spread": "0.10 eV (28%)"}, "vibrations": "calculated", "log10_prefactor_per_second_at_400_C": 12.4, "notes_on_the_results": {"doubts": ["An approximate top stands in for its transition state, so its rate is rough.", "Its top is a saddle that a separate search of ours found, and wasn't converged again here."]}}, "other_reactions": [{"equation": "MoO₂Cl₂ → MoO₂Cl* + Cl*", "doubts": ["Some of these results are doubtful; see the notes after them."], "r²SCAN+rVV10": {"reaction_energy_eV": -1.87}, "notes_on_the_results": {"doubts": ["At 400 °C its product mostly falls back.", "One of its bonds parts where no saddle was located, so its saddle is that of another stage.", "Its saddle is very loose, or another motion's."]}}, {"equation": "O–H* + MoO₂Cl₂ → O–MoOCl₂(OH)*", "doubts": ["Some of these results are doubtful; see the notes after them."], "r²SCAN+rVV10": {"reaction_energy_eV": -1.96}, "notes_on_the_results": {"doubts": ["At 400 °C its product mostly falls back.", "Its reaction energy is that of a lower form of the product, to which no way was calculated."]}}], "notes_on_the_results": {"doubts": ["D3's coefficients for Mo switch near these structures, by a step of about 0.09 eV for each such atom, so HSE06-D3(BJ)'s values are less sure."]}}}, "inhibitor_on_the_clean_surfaces": {"W₂N(001)": {"cell": "1.46 nm², 96 atoms before the gas, 3×3 k-points and 510 eV", "whole_molecule": {"held_by": "5 bonds between its C and the face's W", "shortest_distances_Å": {"its C to the face's W": 2.22}, "its_most_stretched_bond": "C–C, by 9%", "bader_charge_of_the_bound_molecule_e": -0.98, "binding_energy_eV": {"r²SCAN+rVV10": -3.53, "rev-vdW-DF2": -3.05, "optB88-vdW": -2.98, "spread": "0.55 eV (16%)"}, "vibrations": "calculated", "desorption": {"log10_prefactor_per_second_at_400_C": 18.8, "log10_rate_constant_per_second": {"r²SCAN+rVV10": [-14.8, -7.3, -2.6], "rev-vdW-DF2": [-10.3, -3.7, 0.3], "optB88-vdW": [-9.5, -3.2, 0.8], "spread": [5.3, 4.1, 3.4]}}}, "fastest_reaction_by_r²SCAN+rVV10_at_400_C": {"equation": "aniline → C₆H₆N* + H*, by C–H scission, on the face's metal atoms", "doubts": ["Some of these results are doubtful; see the notes after them."], "sort": "scission of one of its C–H bonds on the face's metal atoms", "lengths_at_its_top_Å": {"C–H, parting": 1.54}, "bader_charge_of_the_gas's_atoms_at_its_end_e": -1.52, "reaction_energy_eV": {"r²SCAN+rVV10": -3.86, "rev-vdW-DF2": -3.28, "optB88-vdW": -3.18, "spread": "0.68 eV (18%)"}, "vibrations": "calculated", "log10_prefactor_per_second_at_400_C": 12.4, "notes_on_the_results": {"doubts": ["By r²SCAN+rVV10 at 400 °C its H could return within a second, so its rate holds only if that H is carried off.", "Its reaction energy is that of a lower form of the product, to which no way was calculated."]}}, "other_reactions": [{"equation": "aniline → NHPh* + H*, by N–H scission, on the face's metal atoms", "r²SCAN+rVV10": {"reaction_energy_eV": -4.02}}]}, "HfO₂": {"cell": "1.19 nm², 105 atoms before the gas, 1×1 k-points and 540 eV", "whole_molecule": {"held_by": "1 bond between its N and the face's Hf and 1 hydrogen bond between its H and the face's O", "shortest_distances_Å": {"its N to the face's Hf": 2.45, "its H to the face's O": 1.93}, "bader_charge_of_the_bound_molecule_e": 0.05, "binding_energy_eV": {"r²SCAN+rVV10": -1.4, "rev-vdW-DF2": -1.18, "optB88-vdW": -1.42, "HSE06-D3(BJ)": -1.54, "ωB97M-V": -1.5, "spread": "0.36 eV (26%)"}, "vibrations": "calculated", "desorption": {"log10_prefactor_per_second_at_400_C": 18.1, "log10_rate_constant_per_second": {"r²SCAN+rVV10": [6.0, 8.7, 10.4], "rev-vdW-DF2": [8.1, 10.3, 11.7], "optB88-vdW": [5.8, 8.6, 10.3], "HSE06-D3(BJ)": [4.7, 7.7, 9.6], "ωB97M-V": [5.1, 8.0, 9.8], "spread": [3.4, 2.6, 2.1]}}}, "fastest_reaction_by_r²SCAN+rVV10_at_400_C": {"equation": "OH* + aniline → NHPh* + H₂O", "sort": "condensation of its N–H with the face's O–H group", "lengths_at_its_top_Å": {"N–H, parting": 1.44, "H–O, forming": 1.11, "Hf–N, forming": 2.28}, "reaction_energy_with_the_by_product_in_the_gas_eV": {"r²SCAN+rVV10": 0.28, "rev-vdW-DF2": 0.39, "optB88-vdW": 0.29, "HSE06-D3(BJ)": 0.1, "ωB97M-V": 0.25, "spread": "0.29 eV (104%)"}, "desorption_barrier_of_the_by_product_eV": {"r²SCAN+rVV10": 0.63, "rev-vdW-DF2": 0.58, "optB88-vdW": 0.65, "HSE06-D3(BJ)": 0.58, "ωB97M-V": 0.6, "spread": "0.07 eV (11%)"}, "vibrations": "calculated", "log10_prefactor_per_second_at_400_C": 13.3}, "other_reactions": [{"equation": "aniline → aniline*, which only swaps a proton with the face", "doubts": ["Some of these results are doubtful; see the notes after them."], "r²SCAN+rVV10": {"reaction_energy_eV": -1.37}, "notes_on_the_results": {"doubts": ["At 400 °C its product mostly falls back.", "Its saddle is very loose, or another motion's.", "Bonds other than its own changed too, and the energies include that.", "Its product is the whole molecule again, so its energy is no scission's, and its rate is only that of the swap."]}}]}}, "inhibitor_layers": {"W₂N(001)": {"form": "a layer of C₆H₆N from aniline, held by N–W and C–W bonds (aniline → C₆H₆N* + ½ H₂)", "molecules_in_the_cell": 4, "molecules_per_nm2": 2.7, "height_Å": 3.0, "bonds_to_the_face": {"N–W": {"for_each_molecule": 1.2, "mean_Å": 2.16}, "C–W": {"for_each_molecule": 5.5, "mean_Å": 2.38}}, "share_of_the_face_hidden_from_above": 0.94, "widest_opening_from_above_Å": 1.5, "widest_opening_with_one_missing_Å": 4.9}, "HfO₂": {"form": "a layer of C₆H₆N from aniline, held by N–Hf bonds, in place of some of the face's OH (aniline + OH* → C₆H₆N* + H₂O)", "molecules_in_the_cell": 5, "molecules_per_nm2": 4.2, "height_Å": 4.2, "bonds_to_the_face": {"N–Hf": {"for_each_molecule": 1.6, "mean_Å": 2.26}}, "share_of_the_face_hidden_from_above": 0.95, "widest_opening_from_above_Å": 1.2, "widest_opening_with_one_missing_Å": 2.3, "face's_protons_left_in_the_cell": {"O–H": 3}, "loss_by_heat": {"equation": "C₆H₆N* + H* → aniline", "doubts": ["Some of these results are doubtful; see the notes after them."], "reaction_energy_with_the_by_product_in_the_gas_eV": {"r²SCAN+rVV10": 1.11, "rev-vdW-DF2": 0.84, "optB88-vdW": 1.06, "HSE06-D3(BJ)": 1.26, "ωB97M-V": 1.13, "spread": "0.42 eV (38%)"}, "vibrations": "calculated and estimated", "log10_rate_per_molecule_per_second": {"r²SCAN+rVV10": [4.8, 7.6, 9.0], "rev-vdW-DF2": [6.7, 8.4, 9.4], "optB88-vdW": [4.2, 7.2, 9.0], "HSE06-D3(BJ)": [3.6, 6.8, 8.6], "ωB97M-V": [3.7, 6.9, 8.7], "spread": [3.1, 1.6, 0.8]}, "notes_on_the_results": {"doubts": ["A stretch of its way has no located saddle, and a higher one may lie there.", "Its top has no imaginary vibration among the atoms that were moved, so it's very flat, or needs more of the face to move.", "The layer is crowded, in that its weakest molecule gains 0.5 eV less than a lone one in r²SCAN+rVV10. Any one molecule's loss can relieve that, so a fast loss may only thin the layer."]}}, "loss_by_H₂": {"equation": "C₆H₆N* + H₂ → aniline + H*", "doubts": ["Some of these results are doubtful; see the notes after them."], "reaction_energy_with_the_by_product_in_the_gas_eV": {"r²SCAN+rVV10": 1.56, "rev-vdW-DF2": 1.39, "optB88-vdW": 1.67, "HSE06-D3(BJ)": 1.59, "ωB97M-V": 1.56, "spread": "0.28 eV (18%)"}, "vibrations": "calculated", "log10_rate_per_molecule_per_second": {"r²SCAN+rVV10": [-6.9, -4.4, -3.0], "rev-vdW-DF2": [-6.7, -4.5, -3.0], "optB88-vdW": [-7.7, -4.7, -3.2], "HSE06-D3(BJ)": [-6.9, -4.2, -2.8], "ωB97M-V": [-7.1, -4.7, -3.2], "spread": [1.0, 0.5, 0.4]}, "notes_on_the_results": {"doubts": ["A path with a saddle 0.15 eV lower was passed over, for its poorer product or its other stages.", "The layer is crowded, in that its weakest molecule gains 0.5 eV less than a lone one in r²SCAN+rVV10. Any one molecule's loss can relieve that, so a fast loss may only thin the layer."]}}, "notes_on_the_results": {"doubts": ["At 200 °C, with the inhibitor at 100 Pa and what it gives off at 0.1 Pa, this layer's free energy is about 1.2 eV a cell above that of the clean face, by r²SCAN+rVV10 and a lone molecule's thermal terms. So it would fill only with more of the inhibitor, or less of that gas."]}}}, "precursor_on_a_full_layer": {"W₂N(001)": {"cell": "1.46 nm², with 148 atoms in the slab and its layer, 2×2 k-points and a cutoff of 540 eV", "whole_molecule": {"held_by": "bonding of its O to the face's W", "shortest_distances_Å": {"its O to the face's W": 2.04}, "height_of_its_Mo_above_the_undisturbed_layer's_highest_heavy_atom_Å": 0.3, "bader_charge_of_the_bound_molecule_e": -0.82, "binding_energy_eV": {"r²SCAN+rVV10": -1.34, "rev-vdW-DF2": -0.85, "optB88-vdW": -1.05, "spread": "0.49 eV (37%)"}, "vibrations": "estimated", "desorption": {"log10_prefactor_per_second_at_400_C": 19.4, "log10_rate_constant_per_second": {"r²SCAN+rVV10": [7.2, 9.9, 11.6], "rev-vdW-DF2": [11.9, "at once", "at once"], "optB88-vdW": [10.0, 12.1, "at once"], "spread": [4.7, null, null]}}}}, "HfO₂": {"note": "These take the layer as given, though r²SCAN+rVV10 doesn't show it to stay at 250 or 400 or 550 °C.", "cell": "1.19 nm², with 160 atoms in the slab and its layer, 1×1 k-points and a cutoff of 540 eV", "doubts": ["Some of these results are doubtful; see the notes after them."], "not_searched": ["The clean face's reaction O–H* + MoO₂Cl₂ → O–MoOCl₂(OH)* wasn't searched here."], "whole_molecule": {"held_by": "hydrogen bonding of its O to an inhibitor's H", "shortest_distances_Å": {"its O to an inhibitor's H": 2.2}, "height_of_its_Mo_above_the_undisturbed_layer's_highest_heavy_atom_Å": -0.7, "bader_charge_of_the_bound_molecule_e": -0.09, "binding_energy_eV": {"r²SCAN+rVV10": -0.51, "rev-vdW-DF2": -0.35, "optB88-vdW": -0.58, "HSE06-D3(BJ)": -0.58, "spread": "0.23 eV (45%)"}, "vibrations": "estimated", "desorption": {"log10_rate_constant_per_second": {"r²SCAN+rVV10": [12.8, "at once", "at once"], "rev-vdW-DF2": ["at once", "at once", "at once"], "optB88-vdW": [12.2, "at once", "at once"], "HSE06-D3(BJ)": [12.2, "at once", "at once"]}}}, "fastest_reaction_by_r²SCAN+rVV10_at_400_C": {"doubts": ["Some of these results are doubtful; see the notes after them."], "sort": "exchange of its Cl with the face's O–H", "lengths_at_its_top_Å": {"O–H, parting": 1.41, "H–Cl, forming": 1.42, "Mo–O, forming": 1.82}, "reaction_energy_with_the_by_product_in_the_gas_eV": {"r²SCAN+rVV10": 0.06, "rev-vdW-DF2": 0.25, "optB88-vdW": 0.05, "HSE06-D3(BJ)": 0.14, "spread": "0.20 eV"}, "vibrations": "calculated and from the clean face and estimated", "log10_prefactor_per_second_at_400_C": 10.7, "notes_on_the_results": {"doubts": ["Its saddle wasn't followed down to the reactants and the products.", "In the learned potential its products didn't keep the equation's bonds while they lay together on the surface, so only their energy apart is given.", "Other bonds changed too, or an inhibitor was pushed up, and the energies include that."]}}, "other_reactions": [{"doubts": ["Some of these results are doubtful; see the notes after them."], "notes_on_the_results": {"doubts": ["At 400 °C its product mostly falls back.", "Its saddle wasn't followed down to the reactants and the products."]}}, {"doubts": ["Some of these results are doubtful; see the notes after them."], "r²SCAN+rVV10": {"reaction_energy_with_the_by_product_in_the_gas_eV": -0.16}, "notes_on_the_results": {"doubts": ["Its saddle wasn't followed down to the reactants and the products.", "Its saddle is so flat that the precursor's and the reacting atoms' vibrations show no unstable mode, so it may be only a shoulder.", "Other bonds changed too, or an inhibitor was pushed up, and the energies include that."]}}], "notes_on_the_results": {"doubts": ["D3's coefficients for Mo switch near these structures, by a step of about 0.15 eV for each such atom, so HSE06-D3(BJ)'s values are less sure."]}}}, "precursor_on_a_layer_with_one_molecule_missing": {"W₂N(001)": {"cell": "1.46 nm², with 135 atoms in the slab and its layer, 2×2 k-points and a cutoff of 540 eV", "not_searched": ["No further reaction was searched, since in the learned potential the precursor reacts freely with the face itself.", "The products of scission of its Mo–Cl bond didn't keep their bonds as DFT relaxed them."], "whole_molecule": {"held_by": "bonding of its O to the face's W, bonding of its Cl to the face's W, bonding of its Mo to the face's W and hydrogen bonding of its O to an inhibitor's H", "shortest_distances_Å": {"its Cl to the face's W": 2.44, "its O to the face's W": 1.87}, "height_of_its_Mo_above_the_undisturbed_layer's_highest_heavy_atom_Å": -1.0, "bader_charge_of_the_bound_molecule_e": -1.69, "binding_energy_eV": {"r²SCAN+rVV10": -6.13, "rev-vdW-DF2": -5.32, "optB88-vdW": -5.4, "spread": "0.81 eV (13%)"}, "vibrations": "estimated", "desorption": {"log10_prefactor_per_second_at_400_C": 19.4, "log10_rate_constant_per_second": {"r²SCAN+rVV10": [-39.0, -26.0, -17.7], "rev-vdW-DF2": [-31.2, -19.9, -12.7], "optB88-vdW": [-32.0, -20.5, -13.2], "spread": [7.8, 6.1, 5.0]}}}, "fastest_reaction_by_r²SCAN+rVV10_at_400_C": {"equation": "MoO₂Cl₂ → its products* (Mo–Cl parted)", "doubts": ["Some of these results are doubtful; see the notes after them."], "sort": "the reaction of a pose as DFT relaxed it", "reaction_energy_eV": {"r²SCAN+rVV10": -5.7, "rev-vdW-DF2": -4.98, "optB88-vdW": -5.08, "spread": "0.72 eV (13%)"}, "vibrations": "estimated", "notes_on_the_results": {"doubts": ["No barrier was found on the path to its product. By r²SCAN+rVV10 at 400 °C its product mostly falls back, so its rate rests on the assumed further step, and would be higher if that is quicker.", "That nothing hinders its way from the gas is the learned potential's finding alone."]}}}, "HfO₂": {"note": "These take the layer as given, though r²SCAN+rVV10 doesn't show it to stay at 250 or 400 or 550 °C.", "cell": "1.19 nm², with 149 atoms in the slab and its layer, 1×1 k-points and a cutoff of 540 eV", "doubts": ["Some of these results are doubtful; see the notes after them."], "not_searched": ["The clean face's reaction O–H* + MoO₂Cl₂ → O–MoOCl₂(OH)* wasn't searched here.", "The products of scission of its Mo–Cl bond were only the bound precursor, with a bridging ligand."], "whole_molecule": {"held_by": "bonding of its Mo to the face's O, bonding of its O to the face's Hf and bonding of its Cl to the face's Hf", "shortest_distances_Å": {"its Mo to the face's O": 2.04, "its O to the face's Hf": 2.38}, "height_of_its_Mo_above_the_undisturbed_layer's_highest_heavy_atom_Å": -4.0, "bader_charge_of_the_bound_molecule_e": -0.22, "binding_energy_eV": {"r²SCAN+rVV10": -1.29, "rev-vdW-DF2": -0.87, "optB88-vdW": -1.14, "HSE06-D3(BJ)": -1.29, "spread": "0.42 eV (33%)"}, "vibrations": "estimated", "desorption": {"log10_prefactor_per_second_at_400_C": 18.3, "log10_rate_constant_per_second": {"r²SCAN+rVV10": [6.0, 8.7, 10.5], "rev-vdW-DF2": [10.0, 11.9, 13.0], "optB88-vdW": [7.4, 9.8, 11.4], "HSE06-D3(BJ)": [6.0, 8.8, 10.5], "spread": [4.0, 3.2, 2.5]}}}, "fastest_reaction_by_r²SCAN+rVV10_at_400_C": {"doubts": ["Some of these results are doubtful; see the notes after them."], "sort": "exchange of its Cl with the face's O–H", "lengths_at_its_top_Å": {"O–H, parting": 1.4, "H–Cl, forming": 1.44, "Mo–O, forming": 1.89}, "reaction_energy_with_the_by_product_in_the_gas_eV": {"r²SCAN+rVV10": -0.41, "rev-vdW-DF2": -0.22, "optB88-vdW": -0.4, "HSE06-D3(BJ)": -0.64, "spread": "0.42 eV (102%)"}, "vibrations": "calculated and from the clean face and estimated", "log10_prefactor_per_second_at_400_C": 13.2, "notes_on_the_results": {"doubts": ["Its own way in had a hump, which isn't counted, since in the learned potential another pose gets to the face more easily. No path between the two was searched.", "In DFT its products didn't keep the equation's bonds while they lay together on the surface, so only their energy apart is given.", "Other bonds changed too, or an inhibitor was pushed up, and the energies include that."]}}, "notes_on_the_results": {"doubts": ["Other bonds changed too, or an inhibitor was pushed up, and the energies include that.", "D3's coefficients for Mo switch near these structures, by a step of about 0.14 eV for each such atom, so HSE06-D3(BJ)'s values are less sure."]}}}, "comparison": {"about": "These are calculated steps on ideal slabs, and no forecast of whether or where a film grows, even where the methods agree. A rule that we built on such steps called 22 of 50 published cases of selective deposition rightly (44%), where always saying “no selectivity” gets 25. What follows comes from the same states as the rates above. The precursor's uptake is how often an empty site gains it for at least a second. Where the bound molecule stays that long, every collision is assumed to count, less any that a calculated saddle before that state turns back. Otherwise it's the collisions times the chance of its likeliest reaction that leaves its central atom there. It has a range where a product can fall back or carry that atom off, or where the whole molecule, if it ignored its neighbours, would fill most sites but leaves within a second, as the further step that uses that state up takes a second or no time. Where r²SCAN+rVV10 has a by-product leave within that second, its calculated exit is the further step, and gives no range. By our own criterion the inhibitor stays where a lone molecule takes the layer's form within 100 s at 100 Pa, and then can't return to the gas within a second. A form that loses an H to a metal, or an acidic one to a bare metallic nitride's N or a metal's adsorbed O (whose hop to the metal is assumed), stays instead unless it's over 0.2 eV uphill in free energy, with that H adsorbed or gone as H₂ at 0.1 Pa, and always where we lack the H's energy. The layer is then taken to be complete, unless heat removes one of its molecules, or takes one over the top of a scission on a metal (other than a β hydrogen's), within a second, which may only thin it, and the precursor then has no rate. Nor has it where a form that wouldn't last crosses such a top, or loses one of two fragments other than H, sooner than it returns to the gas. Otherwise, where no form stays the surface is taken to be clean, though a few molecules may still break there, and where only another form does, whose layer wasn't calculated, the precursor has no rate. A layer is full by our own cut-off on what a further molecule gains, and a missing molecule's site is as it was before the inhibitor came. Further bonds, cross-links and reactions of a molecule's leftover ligands are left out, and only a few sorts of loss were searched. A form that has given off a by-product is assumed not to return, though on a hydroxylated oxide it might, by taking a neighbouring OH's proton.", "the_inhibitor's_fate": {"W₂N(001)": {"note": "These leave out its decomposition, which has no calculated rate.", "r²SCAN+rVV10": ["stays unless it decomposes", "stays unless it decomposes", "stays unless it decomposes"], "rev-vdW-DF2": ["stays unless it decomposes", "stays unless it decomposes", "stays unless it decomposes"], "optB88-vdW": ["stays unless it decomposes", "stays unless it decomposes", "stays unless it decomposes"]}, "HfO₂": {"r²SCAN+rVV10": ["thins or decomposes", "thins or decomposes", "thins or decomposes"], "rev-vdW-DF2": ["thins or decomposes", "thins or decomposes", "thins or decomposes"], "optB88-vdW": ["thins or decomposes", "thins or decomposes", "thins or decomposes"], "HSE06-D3(BJ)": ["thins or decomposes", "thins or decomposes", "thins or decomposes"], "ωB97M-V": ["thins or decomposes", "thins or decomposes", "thins or decomposes"]}}, "log10_of_the_precursor's_uptake_on_W₂N(001)_over_that_on_HfO₂": {"without the inhibitor": {"r²SCAN+rVV10": [0.0, 0.0, 0.0], "rev-vdW-DF2": [0.0, 0.0, 0.1], "optB88-vdW": [0.0, 0.0, 0.0], "spread": [0.0, 0.0, 0.1]}}, "at_400_C": {"the inhibitor": "By r²SCAN+rVV10, on W₂N(001) the inhibitor stays unless it decomposes, and on HfO₂ it thins or decomposes. On W₂N(001) the layer's form comes from scission of its N–H bond on the face's metal atoms, but a lone molecule mostly reacts by scission of one of its C–H bonds on the face's metal atoms, from which no way to that form was calculated. On W₂N(001) no rate is given for the layer's loss by heat or H₂. On HfO₂ heat removes a better-held molecule of the layer in very roughly 10^-8 s (C₆H₆N* + H* → aniline, +1.1 eV). What that leaves can differ from the calculated gap.", "without the inhibitor": "By r²SCAN+rVV10, on W₂N(001) the precursor binds by 6.9 eV and stays, and is assumed to be taken up at every collision, which is an upper limit, as any barrier on its way in is left out. On HfO₂ the precursor is taken up by reacting (O–H* + MoO₂Cl₂ → O–MoO₂Cl* + HCl), at very roughly 10^4 s⁻¹. On HfO₂ the top is approximate, so the rate is rough. Its calculated uptake is within tenfold on the two by all 3 methods. It's over 1 s⁻¹ on both by all 3 methods."}}}